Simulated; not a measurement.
{"formula": "CaMg2(SO4)3", "space_group": "P6_3/m", "property": "spin–orbit splittings at the band edges", "method": {"name": "r²SCAN with spin–orbit coupling", "program": "dft", "known_error": "In our tests on 11 semiconductors with no atom heavier than tellurium, r²SCAN's split-off energies were typically 5% under the measured ones (in Carrier and Wei, arXiv:cond-mat/0403409), while its gaps are usually too narrow, and its spin splittings have had only one test against measurement (Sakano et al., arXiv:1205.3005)."}, "notes": ["The bands, and so the gap, were made self-consistent with spin–orbit coupling, with no atom moved.", "The crystal has an inversion, which with time reversal keeps every level twofold, so no band's spins are split.", "The remaining notes are on the crystal's structure and ground state.", "The gap in r²SCAN is typically 20 to 30% too narrow, by our tests."], "values": {"r²SCAN_gap_without_the_coupling_eV": 6.62, "r²SCAN_gap_with_the_coupling_eV": 6.62, "valence_top_at": "M", "conduction_bottom_at": "Γ", "valence_spin_splitting_meV": 0, "valence_spin_splitting_coefficient_α_eV_Å": 0, "conduction_spin_splitting_meV": 0, "conduction_spin_splitting_coefficient_α_eV_Å": 0}, "structure": {"cell": {"a": 8.323, "c": 7.381}, "sites": [["Ca", "2b", 0, 0, 0], ["Mg", "4f", "1/3", "2/3", 0.0484], ["S", "6h", 0.3624, 0.033, 0.25], ["O", "6h", 0.0441, 0.203, 0.25], ["O", "6h", 0.1254, 0.5235, 0.25], ["O", "12i", 0.1442, 0.7052, 0.5854]], "relaxed_in": "r²SCAN", "starting_structure": "a calculated one from the Materials Project"}, "ground_state": {"method": "r²SCAN", "program": "dft", "energy_above_hull_meV_per_atom": 6, "magnetic_order": "none"}, "notes_on_the_results": {"notes": ["Without the coupling, neither edge is a threefold level that lies clear of the other bands, so no split-off energy is given."]}, "run_times": {"this_property": ["r²SCAN+SOC single point with band energies (36 atoms, 3×3×3 k-mesh, with a search for the band edges over many further k-points): 20 s on 16 vCPUs (AMD EPYC)."]}}